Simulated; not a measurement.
{"formula": "CaCrO(PO4)", "space_group": "C2/c", "property": "relaxed structure and formation energy", "method": {"name": "r²SCAN+U (U = 1 eV on Cr)", "program": "dft", "known_error": "On oxides and halides with a U in our tests, it missed measured formation enthalpies by 0.03 eV per atom and volumes by 1% on average. Its competing phases and elements may have used one too. Put on one zero, their energies agreed within 0.13 meV per atom in nine of ten, but about one magnetic run in fifty ended in another state."}, "notes": ["A learned potential took the relaxation's first steps, and DFT finished it. No distortion of lower symmetry was looked for, except any that an order of spins or orbitals brings, so the crystal may be unstable against one.", "The hull is built from a list of measured and predicted phases of these elements, in the same method. Most of those were relaxed by a learned potential and then loosely by DFT, which in a few left the potential's cell as it was.", "The energies of the metals with a U, and of O₂, F₂ and Cl₂, each have a shift that is fitted to measured formation enthalpies.", "A label such as O1 counts that element's sites, in the structure's order.", "The formation energy is relative to fcc Ca, Cr's fitted energy, black P (measured enthalpies usually start from red P or else from white P, which lies higher) and O₂'s fitted energy.", "Our list of phases has no other structure of this formula, so none was compared.", "Its gap is called direct or indirect in the zone of the magnetic cell, which is twice as large as the crystal's primitive cell and folds its bands.", "In our tests on oxides, the gap in r²SCAN with a U missed measured ones by 0.5 eV on average, and was about as often too wide as too narrow.", "r²SCAN+U can choose the wrong magnetic order, or give one to a crystal that really has none."], "values": {"formation_energy_eV_per_atom": -2.815, "energy_above_hull_meV_per_atom": 65, "band_gap_eV": 2.29, "gap_is_direct": false, "least_direct_gap_eV": 2.33, "density_g_per_cm3": 3.76, "volume_Å3_per_atom": 11.22, "magnetic_order": "antiferromagnetic", "kind_of_order_is_decided_in_this_method": true, "net_moment_μB_per_formula_unit": 0.0, "dimensions_of_bonding": 3, "is_polar": false, "nearest_neighbours_Å": {"P–O": 1.54, "Cr–O": 1.86, "Ca–O": 2.15}, "neighbours": {"Ca": "9 O (1 at 2.15, 6 at 2.42 to 2.62 and 2 at 3.12 Å) [2 more O at 3.54 Å]", "Cr": "6 O (2 at 1.86, 2 at 2.06 and 2 at 2.07 Å) [CrO₆ octahedron, uneven bonds]", "P": "4 O (2 at 1.54 and 2 at 1.55 Å)", "O1": "2 Cr at 1.86 Å (137° apart) and 1 Ca at 2.15 Å", "O2": "1 P at 1.55 Å, 1 Cr at 2.06 Å (P–O–Cr 128°) and 2 Ca at 2.42 and 2.62 Å", "O3": "1 P at 1.54 Å, 1 Cr at 2.07 Å (P–O–Cr 141°) and 2 Ca at 2.45 and 3.12 Å"}, "shortest_distances_of_other_pairs_Å": {"Ca–P": 3.04, "Ca–Cr": 3.32, "Cr–Cr": 3.47, "Ca–Ca": 3.93}, "lowest_mixture_of_other_formulas": [{"formula": "Ca9Cr(PO4)7", "space_group": "R3c", "share_of_atoms": 0.511, "formation_energy_eV_per_atom": -3.154}, {"formula": "CaCr2O(PO4)2", "space_group": "Pnma", "share_of_atoms": 0.318, "formation_energy_eV_per_atom": -2.711, "structure_is_from": "the Materials Project"}, {"formula": "Cr2O3", "space_group": "R-3c", "share_of_atoms": 0.171, "formation_energy_eV_per_atom": -2.375, "structure_is_from": "the Materials Project"}], "energy_above_that_mixture_meV_per_atom": 65}, "structure": {"cell": {"a": 6.556, "b": 8.622, "c": 6.942, "beta": 113.75}, "sites": [["Ca", "4e", 0, 0.3284, 0.25], ["Cr", "4a", 0, 0, 0], ["P", "4e", 0, 0.6813, 0.25], ["O", "4e", 0, 0.0785, 0.25], ["O", "8f", 0.1035, 0.2164, 0.6292], ["O", "8f", 0.1741, 0.4265, 0.9106]], "relaxed_in": "r²SCAN+U (U = 1 eV on Cr)", "before_relaxation": {"source": "a calculated one from the Alexandria database", "space_group": "C2/c", "cell": {"a": 6.66, "b": 8.737, "c": 7.054, "beta": 113.75}, "sites": [["Ca", "4e", 0, 0.3284, 0.25], ["Cr", "4a", 0, 0, 0], ["P", "4e", 0, 0.6806, 0.25], ["O", "4e", 0, 0.0822, 0.25], ["O", "8f", 0.1023, 0.2174, 0.6296], ["O", "8f", 0.1732, 0.4274, 0.908]]}}, "notes_on_the_results": {"notes": ["Through its 9 O, Ca shares edges with 4 Ca, 4 Cr and 3 P, and corners with 2 Cr and 2 P. Through its 6 O, Cr shares edges with 4 Ca, and corners with 2 Ca, 2 Cr (Cr–O–Cr 137°) and 4 P. Through its 4 O, P shares edges with 3 Ca, and corners with 2 Ca and 4 Cr.", "Occupations of the d shells' natural orbitals, out of 1 for each spin, with U = 1 eV on Cr: Cr, majority 0.99, 0.98, 0.97, 0.32, 0.21 and minority 0.28, 0.17, 0.16, 0.12, 0.06."]}, "run_times": {"relaxation_and_ground_state": ["The learned potential PET-OMat, first guess at the structure, which DFT may not use (16 atoms): 12 s on 4 vCPUs (Intel Xeon).", "r²SCAN+U single point, 5 runs (16 atoms): from 8 s (48 k-points, light settings) to 15 s (48 k-points, spin-polarised, light settings) on 4 vCPUs (AMD EPYC), summing to 63 s.", "r²SCAN+U single point, 9 runs (spin-polarised): from 8 s (32 atoms, 24 k-points, light settings) to 20 s (32 atoms, 120 k-points) on 16 vCPUs (AMD EPYC), summing to 1.9 min.", "r²SCAN+U relaxation, 2 runs (spin-polarised): 13 s (16 atoms, 48 k-points, 6 steps) and 16 s (32 atoms, 24 k-points, 5 steps) on 16 vCPUs (AMD EPYC).", "r²SCAN+U single point with band energies, 3 runs (32 atoms, 120 k-points, spin-polarised): from 29 s (bands at 15 k-points) to 43 s (bands at 77 k-points) on 16 vCPUs (AMD EPYC), summing to 1.7 min.", "Together these used 70 vCPU-minutes."]}}